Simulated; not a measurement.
{"formula": "Pr6N3S4Cl", "space_group": "Pnma", "property": "band gap", "method": {"name": "HSE06, without phonons or spin–orbit coupling", "program": "our DFT code", "known_error": "In our tests on six semiconductors with 4f electrons in the core, HSE06's gap was narrower than the measured one, mostly an edge of absorption, by 0.35 eV on average and by up to 0.6."}, "notes": ["HSE06's band edges were sought on its k-mesh, at points where the ground state's bands lie at or near their edges, and where its own levels pointed to a narrower gap. So a place that symmetry doesn't fix is usually taken from those bands, and is only rough.", "Real 4f levels can lie within the gap, and absorb light below it.", "Coordinates of k are in the reciprocal axes of the conventional cell.", "The remaining notes are on the crystal's structure and ground state.", "Pr is calculated as trivalent, with its 4f electrons held in the core, so their moment and levels are left out. Its PAW file is pslibrary's, regenerated with an added f projector that was set by agreement with VASP."], "values": {"band_gap_eV": 1.93, "gap_type": "indirect, but nearly direct", "valence_top_at": "near k = (0.17, 0.47, 0)", "conduction_bottom_at": "Γ", "least_direct_gap_eV": 1.95, "least_direct_gap_at": "Γ"}, "structure": {"cell": {"a": 11.831, "b": 4.067, "c": 26.943}, "sites": [["Pr", "4c", 0.0568, 0.25, 0.0741], ["Pr", "4c", 0.0549, 0.25, 0.8087], ["Pr", "4c", 0.0891, 0.25, 0.5404], ["Pr", "4c", 0.1171, 0.25, 0.2948], ["Pr", "4c", 0.2639, 0.25, 0.6691], ["Pr", "4c", 0.2653, 0.25, 0.9345], ["N", "4c", 0.3871, 0.25, 0.7399], ["N", "4c", 0.402, 0.25, 0.9903], ["N", "4c", 0.4389, 0.25, 0.6242], ["S", "4c", 0.2855, 0.25, 0.1034], ["S", "4c", 0.3182, 0.25, 0.359], ["S", "4c", 0.3542, 0.25, 0.4931], ["S", "4c", 0.4565, 0.25, 0.8651], ["Cl", "4c", 0.3678, 0.25, 0.2325]], "relaxed_in": "r²SCAN", "starting_structure": "a measured one from the Crystallography Open Database"}, "ground_state": {"method": "r²SCAN", "program": "our DFT code", "energy_above_hull_meV_per_atom": 54, "band_gap_eV": 1.39, "magnetic_order_without_4f_moments": "none"}, "run_times": {"this_property": ["Our DFT code, HSE06 single point with band energies (56 atoms, 6 k-points, bands at 7 k-points): 1.8 h on 32 vCPUs (Intel Xeon)."]}}